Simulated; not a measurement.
{"formula": "C8H20N4P2S2", "space_group": "P2_1/c", "property": "Bader charges", "method": {"name": "r²SCAN+rVV10, with Bader's analysis of the density", "program": "our DFT code", "known_error": "In our tests on over 100 crystals, our DFT code's and VASP's mean charges of an element differed by 0.01 e in the median, and by about 0.3 e at most, in perchlorates, where our DFT code's match a calculation with all the electrons."}, "notes": ["Sites are numbered by element in the order of the structure's list, and are given only where an element's atoms differ by 0.05 e or more.", "A Bader charge is not an oxidation state: in a salt it's usually smaller, and in an alloy it also counts how the atoms share the space.", "Our own script averages the atoms' charges, and gives any maximum of the density on a bond between two like atoms of a non-metal or metalloid to those atoms.", "The remaining notes are on the crystal's structure and ground state.", "In a crystal of molecules, the gap in r²SCAN+rVV10 was typically 35 to 45% narrower than by G₀W₀ in our tests."], "values": {"mean_charges_e": {"C": -0.23, "H": 0.1, "P": 2.89, "N": -0.96, "S": -1.11}, "charges_of_unlike_sites_e": {"C1": 0.64, "C2": -0.73, "C3": -0.76, "C4": -0.07, "H1": 0.07, "H2": 0.05, "H3": 0.08, "H4": 0.08, "H5": 0.07, "H6": 0.09, "H7": 0.08, "H8": 0.44, "H9": 0.04, "H10": 0.04, "N1": -0.79, "N2": -1.12}, "mean_basin_volumes_Å3": {"C": 10.9, "H": 6.3, "P": 6.2, "N": 14.3, "S": 37.6}}, "structure": {"cell": {"a": 6.33, "b": 11.765, "c": 10.788, "beta": 115.67}, "sites": [["C", "4e", 0.0953, 0.0103, 0.0678], ["C", "4e", 0.0838, 0.6677, 0.1134], ["C", "4e", 0.1252, 0.1787, 0.7662], ["C", "4e", 0.3313, 0.5415, 0.6084], ["H", "4e", 0.0507, 0.6848, 0.818], ["H", "4e", 0.0645, 0.59, 0.0544], ["H", "4e", 0.138, 0.1027, 0.8267], ["H", "4e", 0.1236, 0.7379, 0.0609], ["H", "4e", 0.2258, 0.6582, 0.2167], ["H", "4e", 0.2529, 0.1748, 0.7234], ["H", "4e", 0.336, 0.5944, 0.527], ["H", "4e", 0.3776, 0.0546, 0.3107], ["H", "4e", 0.3818, 0.5937, 0.7009], ["H", "4e", 0.4633, 0.4743, 0.6323], ["P", "4e", 0.1842, 0.1972, 0.3731], ["N", "4e", 0.0466, 0.0746, 0.1496], ["N", "4e", 0.2156, 0.0895, 0.2794], ["S", "4e", 0.4662, 0.204, 0.5473]], "relaxed_in": "r²SCAN+rVV10", "starting_structure": "a measured one from the Crystallography Open Database"}, "ground_state": {"method": "r²SCAN+rVV10", "program": "our DFT code", "energy_above_hull_meV_per_atom": 147, "magnetic_order": "none"}, "run_times": {"this_property": ["Our DFT code, r²SCAN+rVV10 single point with Bader charges (72 atoms, 60 k-points): 42 s on 16 vCPUs (AMD EPYC)."]}}